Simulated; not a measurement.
{"title": "First ligand exchange, on hydroxylated monoclinic HfO₂(-111), with 2.3 terminal OH and 2.3 bridging OH per nm²: ZrBr₄ binds at O–H and loses Br as HBr", "sort": "first ligand exchange", "process": "Steps of this sort occur in a precursor's half-cycle of atomic layer deposition. These molecules and this surface are one of many combinations that were calculated for comparison, and need not be a working process.", "equation": "O–H* + ZrBr₄ → O–ZrBr₃* + HBr", "notation": "A star marks what is bound to the surface.", "surface": "hydroxylated monoclinic HfO₂(-111), with 2.3 terminal OH and 2.3 bridging OH per nm²", "molecules": ["ZrBr₄, zirconium tetrabromide", "HBr, hydrogen bromide"], "series": [{"series": "on several surfaces: ZrBr₄ binds at X–H and loses Br as HBr", "what_changes": "the surface", "here": "hydroxylated monoclinic HfO₂(-111), with 2.3 terminal OH and 2.3 bridging OH per nm²"}, {"series": "on hydroxylated monoclinic HfO₂(-111), with 2.3 terminal OH and 2.3 bridging OH per nm²: MBr₄ binds at O–H and loses Br as HBr", "what_changes": "the central atom M", "here": "Zr"}, {"series": "on hydroxylated monoclinic HfO₂(-111), with 2.3 terminal OH and 2.3 bridging OH per nm²: ZrL₄ binds at O–H and loses L as HL", "what_changes": "the ligand L", "here": "Br"}], "method": {"slab": "The slab was cut from the bulk crystal, with 3 trilayers, of which the lowest is held. Water was split on it, at places that were sought with the learned potential PET-MAD and ranked in r²SCAN+rVV10. Its back has the same ending, which is held too. The cell has r²SCAN+rVV10's own lattice constants. A terminal OH can lean over to bridge two Hf at almost no change of energy, so an adsorbate can move it. On the like face of ZrO₂ every OH is bridging. For this record DFT relaxed all but the 45 held atoms of the slab's 126 (Hf₃₆H₁₂O₇₈), in a periodic cell of 11.87 by 12.09 Å at 114° (1.31 nm²) that is 27.5 Å high. Any DFT that went into making the slab beforehand, as for its lattice constants, was done in our DFT code, another plane-wave PAW code.", "dft": "Plane-wave PAW DFT in VASP 6.6.1, with a cutoff of 500 eV, the Γ point alone, Gaussian smearing of 0.01 eV and a dipole correction. Each gas is one molecule in a box, at the same cutoff. The PAW datasets are VASP's Br_GW, H_GW, Hf_sv_GW, O_GW_new and Zr_sv_GW, whose projectors are applied in real space on slabs. Structures were converged on r²SCAN+rVV10's own forces, to 0.03 eV/Å unless a doubt says otherwise, by our optimiser, in which a learned potential only chooses the next point. Each energy is then a single point from a fresh start, with its total moment held at a whole number. Where a closed shell on a slab had orbitals that polarise easily, or a narrow gap, a start with opposed moments was tried too, and a triplet if that won, if the gap was narrow or, in r²SCAN+rVV10, if one atom had filled and empty levels close together. A molecule with a small gap was tried at other total moments. Other methods began from r²SCAN+rVV10's moments, and on a slab kept an open shell's total. The lowest state is given, and that search can miss a lower one. The values in HSE06-D3(BJ), rev-vdW-DF2 and RPBE are such single points on r²SCAN+rVV10's structures, and not those methods' own minima or saddles. RPBE has no dispersion term, so can put a state that dispersion binds, as it does a large adsorbed molecule, far too high. Short launches in RPBE start each run, seed its spins, and print the charges of r²SCAN+rVV10's orbitals, which they then hold still. Their energies and forces, of which VASP can warn, aren't used.", "search": "Paths were searched with the potential PET-MAD (PET-MAD-S 1.6, learned from r²SCAN without spin), with D3(BJ) added. From 26 choices of reacting atoms it relaxed 212 poses with the bonds half made, tried to climb from 32 of them to saddles, and drove the bonds from 20 other starts, and found 7 paths, repeats included. The choices were of these sorts: at an OH bonded to one Hf, with that group's own hydrogen; at an OH bonded to two Hf, with that group's own hydrogen; at an OH bonded to two Hf, with the proton of a neighbour, an OH bonded to one Hf; at an OH bonded to one Hf, with the proton of a neighbour, an OH bonded to two Hf; at an O atom bonded to three Hf, with the proton of a neighbour, an OH bonded to two Hf; at an O atom bonded to three Hf, with the proton of a neighbour, an OH bonded to one Hf; at an OH bonded to one Hf, with that group's own hydrogen, from a start that also touches an O atom bonded to three Hf; at an OH bonded to two Hf, with that group's own hydrogen, from a start that also touches an OH bonded to one Hf; and 2 more. A second learned potential made 153 further searches for saddles and relaxed 200 poses of the adsorbed gas. 6 of the lowest paths were then tried in DFT. The record gives one that runs downhill from the gas if there is one, and otherwise the lowest, preferring those without side reactions. Each saddle has a negative curvature in DFT, and was followed down on both sides. A lower path, or another reaction altogether, may exist. Any barrier between the gas and the path's start wasn't searched for in DFT.", "zero_point_terms": "They are harmonic, from the vibrations of 15 atoms at and around the reacting bonds, with all the others held. Each is for r²SCAN+rVV10's own states, and needn't suit a method whose value is between others. DFT's are from central differences of 0.03 Å, which soften the turning of an X–H, so that a free H₂'s or HF's reads up to about 200i cm⁻¹. "}, "known_errors": ["This sort of step missed our check against measurements. Against 4 measured apparent activation energies, of silanes with silica's OH and of water with Al–CH₃, with zero-point terms added, r²SCAN+rVV10 was off by 0.27 eV on average (31% of their mean size), and too low in 2. On the same structures the error was 0.26 eV (30%) in HSE06-D3(BJ), 0.28 eV (33%) in rev-vdW-DF2, 0.48 eV (56%) in RPBE. Of 5 differences over 0.3 eV between those cases, r²SCAN+rVV10 had the right sign in 3, and was off by 0.45 eV (55%) on average. One reference was measured in supercritical CO₂, and one is our slope through two measured rates. No barrier of a metal precursor, or on a nitride, was checked. As a rough test of energies, one molecule's ligand exchanges in r²SCAN+rVV10 released this share of a whole cycle's measured heat, which includes the film's condensation: 72% for Al₂O₃. These checks, and any counts of repeated searches, are from calculations in our DFT code, another code. On our DFT code's structures for 81 cases, VASP's barriers and energies differed from that code's by a mean 0.016 eV in r²SCAN+rVV10 (1.4% of their mean size), by 0.009 eV or less in HSE06-D3(BJ) and RPBE (under 1%), and by 0.031 eV in rev-vdW-DF2 (3%). In the 38 quickest of 64 cases that were repeated whole, r²SCAN+rVV10's values differed by a median 0.013 eV (1%). But three of those searches ended with another path or site, and had values up to fourfold, or 1.5 eV, apart.", "In 97 random steps of this kind, searched with one potential, a second search with twice the tries found a path more than 0.1 eV lower, or one with no barrier, in 16, where barriers averaged 0.9 eV. Three slower ones hadn't ended, and neither search can find a mechanism that wasn't among its routes.", "In our DFT code, a finer k-mesh moved barriers and reaction energies by under 0.01 eV on average (under 1%), and by 0.17 eV at most.", "Energies are electronic ones, extrapolated to no smearing, with no zero-point, thermal or entropy terms and no spin–orbit coupling. They hold for this slab and coverage, and the slab's size wasn't varied for this case."], "doubts": ["Some of these results are doubtful; see the notes after them."], "reacting_bonds": {"site_and_mechanism": "at an OH bonded to one Hf, with that group's own hydrogen, from a start that also touches an OH bonded to two Hf", "bonds_to_form": ["H125–Br128", "Zr127–O122"], "bonds_to_break": ["O122–H125"], "pairs_that_the_search_drew_together": ["Zr127–O116"], "bonds_free_to_break_or_stay": ["Zr127–Br128"]}, "outcome": "One saddle was found on the path. The path's largest rise is from the adsorbed complex to the products apart.", "values": [{"quantity": "barrier", "definition": "The energy of the saddle less that of the adsorbed complex. The path itself starts 0.68 eV above the latter, and no barrier between those two was calculated.", "eV": {"r²SCAN+rVV10": 1.4, "HSE06-D3(BJ)": 1.49, "rev-vdW-DF2": 1.24, "RPBE": 0.64}, "agreement": "The slab's 3 methods with dispersion span 0.25 eV, or 18% of r²SCAN+rVV10's value.", "zero_point_term_to_add_eV": {"r²SCAN+rVV10": -0.14}}, {"quantity": "saddle's energy from the gas", "definition": "The energy of the saddle less that of the reactants apart. It's negative where the saddle lies below the gas's level.", "eV": {"r²SCAN+rVV10": -1.6, "HSE06-D3(BJ)": -1.95, "rev-vdW-DF2": -1.34, "RPBE": 0.27}, "agreement": "The slab's 3 methods with dispersion agree on the sign, and span 0.61 eV, or 38% of r²SCAN+rVV10's value. RPBE, without dispersion, has the opposite sign to r²SCAN+rVV10.", "zero_point_term_to_add_eV": {"r²SCAN+rVV10": -0.11}}, {"quantity": "reverse barrier", "definition": "The energy of the saddle less that of the path's end.", "eV": {"r²SCAN+rVV10": 0.29, "HSE06-D3(BJ)": 0.32, "rev-vdW-DF2": 0.28, "RPBE": 0.31}, "agreement": "The slab's 3 methods with dispersion span 0.04 eV, or 14% of r²SCAN+rVV10's value.", "zero_point_term_to_add_eV": {"r²SCAN+rVV10": -0.02}}, {"quantity": "largest rise", "definition": "Each method's own largest rise from one state to a later one, between the reactants and the products, among the states that it calculated. In r²SCAN+rVV10 it's from the adsorbed complex to the products apart.", "eV": {"r²SCAN+rVV10": 1.77, "HSE06-D3(BJ)": 1.88, "rev-vdW-DF2": 1.55, "RPBE": 0.64}, "agreement": "The slab's 3 methods with dispersion span 0.33 eV, or 19% of r²SCAN+rVV10's value.", "zero_point_term_to_add_eV": {"r²SCAN+rVV10": -0.17}}, {"quantity": "adsorption energy", "definition": "The energy of the adsorbed complex less that of the reactants apart. It's negative where the gas binds. The value includes a change of the surface's own, in which O115–H118 parted. Only places near the reacting sites were searched.", "eV": {"r²SCAN+rVV10": -3.0, "HSE06-D3(BJ)": -3.43, "rev-vdW-DF2": -2.58, "RPBE": -0.38}, "agreement": "The slab's 3 methods with dispersion agree on the sign, and span 0.85 eV, or 28% of r²SCAN+rVV10's value. RPBE, without dispersion, has the same sign as r²SCAN+rVV10.", "zero_point_term_to_add_eV": {"r²SCAN+rVV10": 0.03}}, {"quantity": "reaction energy", "definition": "The energy of the products apart less that of the reactants apart. It's negative where the step releases energy. The surface after was relaxed from this path's end, and may not be in its lowest form.", "eV": {"r²SCAN+rVV10": -1.22, "HSE06-D3(BJ)": -1.56, "rev-vdW-DF2": -1.03, "RPBE": -0.1}, "agreement": "The slab's 3 methods with dispersion agree on the sign, and span 0.53 eV, or 43% of r²SCAN+rVV10's value. RPBE, without dispersion, has the same sign as r²SCAN+rVV10.", "zero_point_term_to_add_eV": {"r²SCAN+rVV10": -0.13}}, {"quantity": "reaction energy to the lowest product found", "definition": "The same equation's energy, to the lowest product of a separate search over sites and conformers, which a learned potential proposed and DFT relaxed. No path to that product was calculated. This case's series take this value. Its route or site, before it relaxed: at an O atom bonded to three Hf, with the proton of a neighbour, an OH bonded to two Hf. In it O114 is bonded to Hf93, Zr127, Hf102 and Hf107; O117 is bonded to Zr127, Hf93 and Hf106; Zr127 is bonded to O117, O123, O114, Br128, Br130 and Br131.", "eV": {"r²SCAN+rVV10": -1.8, "HSE06-D3(BJ)": -2.12, "rev-vdW-DF2": -1.51, "RPBE": -0.11}, "agreement": "The slab's 3 methods with dispersion agree on the sign, and span 0.61 eV, or 34% of r²SCAN+rVV10's value. RPBE, without dispersion, has the same sign as r²SCAN+rVV10."}, {"quantity": "reaction energy before anything leaves", "definition": "The energy of the path's end less that of the reactants apart.", "eV": {"r²SCAN+rVV10": -1.89, "HSE06-D3(BJ)": -2.26, "rev-vdW-DF2": -1.62, "RPBE": -0.05}, "agreement": "The slab's 3 methods with dispersion agree on the sign, and span 0.64 eV, or 34% of r²SCAN+rVV10's value. RPBE, without dispersion, has the same sign as r²SCAN+rVV10.", "zero_point_term_to_add_eV": {"r²SCAN+rVV10": -0.09}}, {"quantity": "desorption energy of what leaves", "definition": "The energy of the products apart less that of the path's end. It includes the surface's relaxation afterwards, and no barrier to it was searched for.", "eV": {"r²SCAN+rVV10": 0.66, "HSE06-D3(BJ)": 0.71, "rev-vdW-DF2": 0.59, "RPBE": -0.06}, "agreement": "The slab's 3 methods with dispersion agree on the sign, and span 0.12 eV, or 18% of r²SCAN+rVV10's value. RPBE, without dispersion, has the opposite sign to r²SCAN+rVV10.", "zero_point_term_to_add_eV": {"r²SCAN+rVV10": -0.05}}], "rate_constants": {"about": "log₁₀ of rates in s⁻¹ over one saddle at one site, by harmonic transition-state theory. Each takes its method's energies, and r²SCAN+rVV10's quantum vibrations of the atoms that the zero-point terms cover, with those under 50 cm⁻¹ raised to that. The spread is that of the methods with dispersion. It isn't the whole error, since tunnelling, other paths, anharmonic motion and the other atoms' entropy are left out. None is given where a barrier is too low for the theory, or from a molecule that the method binds by under 3kT. They haven't been checked against measurements, and aren't rates of growth or etching.", "tables": [{"of": "From the adsorbed complex over the saddle. The molecule can desorb instead, so this doesn't rank gases by how readily they react. The products lie above this saddle, so the whole step can be far slower.", "rates": [{"celsius": 100, "log10_per_second": {"r²SCAN+rVV10": -3.8, "HSE06-D3(BJ)": -5.0, "rev-vdW-DF2": -1.7, "RPBE": 6.4}, "spread_in_decades": 3.3}, {"celsius": 200, "log10_per_second": {"r²SCAN+rVV10": -0.2, "HSE06-D3(BJ)": -1.1, "rev-vdW-DF2": 1.5, "RPBE": 7.9}, "spread_in_decades": 2.6}, {"celsius": 300, "log10_per_second": {"r²SCAN+rVV10": 2.2, "HSE06-D3(BJ)": 1.5, "rev-vdW-DF2": 3.6, "RPBE": 8.9}, "spread_in_decades": 2.1}, {"celsius": 400, "log10_per_second": {"r²SCAN+rVV10": 3.9, "HSE06-D3(BJ)": 3.3, "rev-vdW-DF2": 5.1, "RPBE": 9.6}, "spread_in_decades": 1.8}]}, {"of": "Backwards from the path's end over the saddle. The molecule can desorb instead, so this doesn't rank gases by how readily they react.", "rates": [{"celsius": 100, "log10_per_second": {"r²SCAN+rVV10": 8.5, "HSE06-D3(BJ)": 8.2, "rev-vdW-DF2": 8.6, "RPBE": null}, "spread_in_decades": 0.4}, {"celsius": 200, "log10_per_second": {"r²SCAN+rVV10": 9.3, "HSE06-D3(BJ)": 9.0, "rev-vdW-DF2": 9.4, "RPBE": null}, "spread_in_decades": 0.4}, {"celsius": 300, "log10_per_second": {"r²SCAN+rVV10": 9.7, "HSE06-D3(BJ)": 9.5, "rev-vdW-DF2": 9.8, "RPBE": null}, "spread_in_decades": 0.3}, {"celsius": 400, "log10_per_second": {"r²SCAN+rVV10": 10.1, "HSE06-D3(BJ)": 9.9, "rev-vdW-DF2": 10.1, "RPBE": null}, "spread_in_decades": 0.2}]}]}, "notes": ["HSE06-D3(BJ)'s exact exchange is on VASP's coarser grid (PRECFOCK = Fast). "], "states": {"about": "All of these are r²SCAN+rVV10's, unless a key names another method. An atom's number is its place in the cell, and a bonded neighbour is any atom within about 1.3 times the sum of the covalent radii, which at a saddle can be a mere contact. Energies count from the surface before the step, with any arriving gas far away. An imaginary wavenumber is from DFT's curvature along a direction that the optimiser's model gave, so its size is roughly a lower limit. Stiff vibrations are the harmonic ones above 1300 cm⁻¹, of the atoms around the reacting bonds alone. A slab's gap and edges are those of the whole thin slab at its k-points, surface states and underside included, so they aren't the material's own. Where a molecule has no bound empty level, its LUMO is a state of its box. The dipole is the whole cell's, and is positive where its positive end is on top. Bader's charges are from VASP's smooth valence density, in basins that critic2 found, and in tests lay up to 0.23 e from those of our DFT code (about 6% of Si's, and 10% of H's). ", "in_order": [{"state": "the surface before the step", "is": "a minimum", "lengths_Å": {"O122–H125": 0.96}, "stiff_vibrations_per_cm": [3112, 3116, 3812], "bonded_neighbours_Å": {"O116": "H119 1.00, Hf107 2.12, Hf91 2.16", "O122": "H125 0.96, Hf98 2.04", "H125": "O122 0.96"}, "bader_charges_e": {"O116": -1.35, "O122": -1.28, "H125": 0.61}, "gap_eV": {"r²SCAN+rVV10": 4.84, "HSE06-D3(BJ)": 5.93}, "band_edges_from_the_vacuum_eV": {"r²SCAN+rVV10": {"highest_filled": -7.02, "lowest_empty": -2.18}, "HSE06-D3(BJ)": {"highest_filled": -7.75, "lowest_empty": -1.82}}, "dipole_e_Å": 0.01}, {"state": "the arriving gas", "is": "a molecule of ZrBr₄", "lengths_Å": {"Zr127–Br128": 2.47}, "bonded_neighbours_Å": {"Zr127": "Br130 2.47, Br129 2.47, Br131 2.47, Br128 2.47", "Br128": "Zr127 2.47"}, "bader_charges_e": {"Zr127": 2.16, "Br128": -0.54}, "homo_lumo_gap_eV": {"r²SCAN+rVV10": 4.49, "HSE06-D3(BJ)": 5.25}}, {"state": "the adsorbed complex", "is": "a minimum off the path, the lowest that was found with the gas whole, which may lie at another site", "energy_eV": -3.0, "lengths_Å": {"Zr127–Br128": 2.82, "Zr127–O115": 1.97, "Zr127–O104": 2.24}, "stiff_vibrations_per_cm": [1327, 2734, 3259, 3805], "bonded_neighbours_Å": {"O104": "Hf92 2.23, Hf98 2.24, Hf102 2.27, Zr127 2.24", "O115": "Zr127 1.97, Hf92 2.13, Hf108 2.27", "Zr127": "O115 1.97, O104 2.24, Br129 2.54, Br131 2.60, Br128 2.82, Br130 2.86", "Br128": "Zr127 2.82, Hf106 2.96"}, "bader_charges_e": {"O104": -1.38, "O115": -1.29, "Zr127": 2.39, "Br128": -0.65, "sum over the atoms from the gas": -0.08}, "gap_eV": {"r²SCAN+rVV10": 3.4, "HSE06-D3(BJ)": 4.24}, "dipole_e_Å": -0.56, "other_bonds_since_the_reactants": "Hf102–Br131, O104–Zr127, Hf106–Br128, Hf108–Br130, O115–Zr127 and H118–O121 formed, and O115–H118 parted"}, {"state": "the path's start", "is": "a minimum", "energy_eV": -2.32, "lengths_Å": {"H125–Br128": 2.39, "Zr127–O122": 2.67, "O122–H125": 0.98, "Zr127–O116": 1.95, "Zr127–Br128": 2.72}, "other_bonds_since_the_reactants": "Hf101–Br128, Hf107–Br130 and H119–O122 formed, and O116–H119 parted"}, {"state": "the saddle", "is": "a saddle", "energy_eV": -1.6, "lengths_Å": {"H125–Br128": 1.53, "Zr127–O122": 2.22, "O122–H125": 1.54, "Zr127–O116": 1.95, "Zr127–Br128": 3.56}, "angles_deg": {"O122–H125–Br128": 164, "Zr127–Br128–H125": 46, "H125–O122–Zr127": 91, "Br128–Zr127–O122": 58}, "stiff_vibrations_per_cm": [1482, 3163, 3643], "bonded_neighbours_Å": {"O116": "Zr127 1.95, Hf91 2.12, Hf107 2.19", "O122": "H119 0.97, Zr127 2.22, Hf98 2.33", "H125": "Br128 1.53", "Zr127": "O116 1.95, O122 2.22, Br131 2.51, Br129 2.59, Br130 2.61", "Br128": "H125 1.53, Hf101 2.99"}, "bader_charges_e": {"O116": -1.27, "O122": -1.31, "H125": 0.32, "Zr127": 2.39, "Br128": -0.35}, "gap_eV": {"r²SCAN+rVV10": 4.07, "HSE06-D3(BJ)": 4.94}, "dipole_e_Å": -0.5, "other_bonds_since_the_reactants": "Hf101–Br128, Hf107–Br130 and H119–O122 formed, and O116–H119 parted"}, {"state": "the path's end", "is": "a minimum", "energy_eV": -1.89, "lengths_Å": {"H125–Br128": 1.46, "Zr127–O122": 2.11, "O122–H125": 3.1, "Zr127–O116": 1.94, "Zr127–Br128": 4.24}, "stiff_vibrations_per_cm": [2162, 3197, 3690], "bonded_neighbours_Å": {"O116": "Zr127 1.94, Hf91 2.12, Hf107 2.17", "O122": "H119 0.97, Zr127 2.11, Hf98 2.21", "H125": "Br128 1.46", "Zr127": "O116 1.94, O122 2.11, Br131 2.53, Br130 2.57, Br129 2.66", "Br128": "H125 1.46, Hf101 3.10"}, "bader_charges_e": {"O116": -1.27, "O122": -1.32, "H125": 0.17, "Zr127": 2.41, "Br128": -0.2}, "gap_eV": {"r²SCAN+rVV10": 4.04, "HSE06-D3(BJ)": 4.88}, "dipole_e_Å": -0.45, "other_bonds_since_the_reactants": "Hf101–Br128, Hf107–Br130 and H119–O122 formed, and O116–H119 parted"}, {"state": "the surface after the step", "is": "a minimum", "lengths_Å": {"Zr127–O122": 2.1, "Zr127–O116": 1.97}, "stiff_vibrations_per_cm": [3130, 3717], "bonded_neighbours_Å": {"O116": "Zr127 1.97, Hf91 2.10, Hf107 2.15", "O122": "H119 0.97, Zr127 2.10, Hf98 2.23", "Zr127": "O116 1.97, O122 2.10, Br131 2.53, Br129 2.58, Br130 2.61"}, "bader_charges_e": {"O116": -1.28, "O122": -1.32, "Zr127": 2.41}, "gap_eV": {"r²SCAN+rVV10": 4.1, "HSE06-D3(BJ)": 4.94}, "band_edges_from_the_vacuum_eV": {"r²SCAN+rVV10": {"highest_filled": -7.45, "lowest_empty": -3.35}, "HSE06-D3(BJ)": {"highest_filled": -7.97, "lowest_empty": -3.03}}, "dipole_e_Å": -0.57, "other_bonds_since_the_reactants": "Hf107–Br130 and H119–O122 formed, and O116–H119 parted"}, {"state": "the leaving gas", "is": "a molecule of HBr", "lengths_Å": {"H125–Br128": 1.42}, "stiff_vibrations_per_cm": [2647], "bonded_neighbours_Å": {"H125": "Br128 1.42", "Br128": "H125 1.42"}, "bader_charges_e": {"H125": 0.12, "Br128": -0.12}, "homo_lumo_gap_eV": {"r²SCAN+rVV10": 6.78, "HSE06-D3(BJ)": 7.31}}]}, "structures": {"about": "Positions in Å of the reacting groups and the atoms that hold them, with the vacuum along +z. The slab is periodic in its plane, so two bonded atoms may be printed a cell apart. The minima and saddles are r²SCAN+rVV10's.", "the path's start": "Hf91 2.12 9.00 14.45; Hf98 2.65 13.01 14.65; Hf101 5.14 10.54 14.89; Hf107 -0.61 10.84 15.17; O116 1.30 10.06 16.08; H119 2.01 13.22 17.63; O122 2.51 12.72 16.96; H125 3.42 12.61 17.30; Zr127 1.84 10.31 17.93; Br128 4.55 10.58 17.90; Br129 1.80 11.97 19.93; Br130 -0.86 10.89 17.94; Br131 1.81 7.99 18.82", "the saddle": "Hf91 2.12 9.01 14.47; Hf98 2.66 12.98 14.71; Hf101 5.15 10.55 14.86; Hf107 -0.63 10.84 15.11; O116 1.18 10.04 16.06; H119 2.49 12.99 17.59; O122 2.57 12.28 16.93; H125 3.95 11.75 17.36; Zr127 1.55 10.56 17.90; Br128 5.10 10.86 17.84; Br129 1.85 12.11 19.96; Br130 -1.03 10.90 17.99; Br131 2.18 8.30 18.77", "the path's end": "Hf91 2.13 9.02 14.46; Hf98 2.65 12.96 14.73; Hf101 5.15 10.56 14.87; Hf107 -0.63 10.83 15.09; O116 1.14 10.01 16.04; H119 3.17 12.63 17.37; O122 2.48 12.24 16.81; H125 4.70 11.03 18.60; Zr127 1.59 10.62 17.83; Br128 5.82 10.42 17.89; Br129 2.89 11.81 19.82; Br130 -0.91 11.11 18.14; Br131 2.24 8.31 18.65"}, "notes_on_the_results": {"doubts": ["The path's start lies 0.68 eV above the adsorbed complex. No path up to it was converged, so a higher saddle may lie there. Or a much easier way may start from that complex.", "By the adsorbed complex, O115–H118 parted too. The equation doesn't show that, and the energies include it.", "By the path's start, O116–H119 parted too. The equation doesn't show that, and the energies include it.", "One of the potential's lowest adsorbed complexes reacted as DFT relaxed it, by this step or another, so there may be a way with no barrier, or a deeper well before the saddle.", "This path's product lies 0.6 eV above the lowest that was found in r²SCAN+rVV10, so the rise to it is this path's alone, and the step's may be far lower."]}, "run_times": ["search for the step's paths with the learned potential PET-MAD and D3(BJ) (131 atoms): 4,771 s on 16 vCPUs (AMD EPYC).", "first guesses at the step's saddles with the learned potential PET-MAD and D3(BJ) (131 atoms): 539 s on 16 vCPUs (AMD EPYC).", "searches for saddles and their ends with a learned potential, and not DFT, 3 runs (131 atoms): 18 to 385 s each on one shared H100.", "turning groups about their bonds, with no energies: 3 s on 4 vCPUs (AMD EPYC).", "relaxations with a learned potential, and not DFT, 2 runs (129 to 131 atoms): 36 to 48 s each on one shared H100.", "checks of the proposed structures with the learned potential PET-MAD and D3(BJ), 2 runs (131 atoms): 47 to 401 s each on 8 vCPUs (AMD EPYC).", "r²SCAN+rVV10 relaxation in VASP, with the learned potential PET-MAD choosing the steps (126 atoms): 1,140 s on 16 vCPUs (Intel Xeon).", "r²SCAN+rVV10 single point in VASP, after a rough start in RPBE, 12 runs (126 to 131 atoms): 501 to 1,915 s each on 32 vCPUs (AMD EPYC, Intel Xeon).", "r²SCAN+rVV10 relaxation of a molecule in VASP, with the learned potential PET-MAD choosing the steps, 2 runs (2 to 5 atoms): 117 to 219 s each on 8 vCPUs (AMD EPYC).", "r²SCAN+rVV10 single point of a molecule in VASP, after a rough start in RPBE, 2 runs (2 to 5 atoms): 103 to 170 s each on 8 vCPUs (AMD EPYC).", "r²SCAN+rVV10 search for saddles and their ends in VASP, with the learned potential PET-MAD choosing the steps (131 atoms): 12,035 s on 32 vCPUs (Intel Xeon).", "r²SCAN+rVV10 relaxation in VASP, with the learned potential PET-MAD choosing the steps, 8 runs (129 to 131 atoms): 742 to 1,460 s each on 32 vCPUs (AMD EPYC, Intel Xeon).", "search for the lowest product with the learned potential PET-MAD and D3(BJ) (131 atoms): 568 s on 16 vCPUs (AMD EPYC).", "relaxations with the learned potential PET-MAD and D3(BJ) (129 atoms): 186 s on 16 vCPUs (AMD EPYC).", "rev-vdW-DF2 single point in VASP, after a rough start in RPBE, 6 runs (126 to 131 atoms): 922 to 1,525 s each on 16 vCPUs (AMD EPYC, Intel Xeon).", "RPBE single point in VASP, after a rough start in RPBE, 6 runs (126 to 131 atoms): 715 to 1,620 s each on 16 vCPUs (AMD EPYC, Intel Xeon).", "HSE06-D3(BJ) single point in VASP, after a rough start in RPBE, 6 runs (126 to 131 atoms): 1,432 to 9,206 s each on 32 vCPUs (AMD EPYC, Intel Xeon).", "rev-vdW-DF2 single point of a molecule in VASP, after a rough start in RPBE, 2 runs (2 to 5 atoms): 38 to 68 s each on 8 vCPUs (AMD EPYC, Intel Xeon).", "RPBE single point of a molecule in VASP, after a rough start in RPBE, 2 runs (2 to 5 atoms): 20 to 29 s each on 8 vCPUs (AMD EPYC, Intel Xeon).", "HSE06-D3(BJ) single point of a molecule in VASP, after a rough start in RPBE, 2 runs (2 to 5 atoms): 28 to 62 s each on 8 vCPUs (AMD EPYC).", "r²SCAN+rVV10 force constants by finite differences in VASP, 5 runs (126 to 131 atoms): 5,481 to 15,158 s each on 32 vCPUs (AMD EPYC, Intel Xeon).", "r²SCAN+rVV10 force constants by finite differences in VASP, 2 runs (2 to 5 atoms): 300 to 1,350 s each on 8 vCPUs (AMD EPYC)."]}